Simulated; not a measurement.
{"series": "Core levels after a step on amorphous InGaZnO₄ with 6.9 OH per nm²: first ZrL₄ binds at O–H and loses L as HL; and in this step the grafted group loses L as HL to another O–H", "what_changes": "the ligand L", "about": "These values are gathered from the members' own records, and the series may have further members that aren't given here. A pair of members is compared in the methods that have both. The methods disagree on it if two put it in opposite orders, each by more than any stated margin, and it's otherwise too close to tell if one is within that margin. Signs are counted likewise. A percentage is null where the mean size is within the margin. Agreement between methods doesn't show that they're right.", "quantities": [{"quantity": "Zr 3d5/2 binding energy from the clean face's vacuum level, in eV", "methods_and_checks": ["Plane-wave PAW DFT in VASP 6.6.1, as the difference of total energies with and without a core hole, corrected on a surface for the hole's periodic images. Each functional takes the same structure, which r²SCAN+rVV10 in our DFT code relaxed, mostly from a learned potential's proposal. Each element's binding energies are tied to one measured line, so the functionals' agreement on their size shows little, and it's their changes between members that test them. The runs have a frozen core, and on our test molecules r²SCAN's 2p shifts of Al, Si, P and S were on average 6 to 7% larger than all-electron PySCF's, by up to 0.6 eV, and some metals' were off by as large a share or more. A small shift whose initial- and final-state parts nearly cancel can be off by a larger one. A member with unlike atoms of an element gives the sort that its note names. Unless the quantity names an element, that atom can be of another element from one member to the next, as the one that binds comes first. Outside metals each face has its own zero, its vacuum level, so a change of binding energy between faces includes that of their potentials, and spectra wouldn't show it as it stands. Members can differ in their site and coverage, and their own records have the known errors."], "members": [{"member": "Cl", "note": "3d5/2 of Zr in Cl2Zr, bonded to 2 Cl, and to 3 O of the surface; its sort is unchecked against measurements", "r²SCAN": 185.88, "HSE06": 185.91, "PBEsol": 185.54}, {"member": "NEtMe", "note": "3d5/2 of Zr in C6H16N2Zr, bonded to 2 N, and to 2 O of the surface; its own record has a doubt; its sort is unchecked against measurements", "r²SCAN": 185.22, "HSE06": 185.26, "PBEsol": 184.89}, {"member": "NMe₂", "note": "3d5/2 of Zr in C4H12N2Zr, bonded to 2 N, and to 3 O of the surface; its own record has a doubt; its sort is unchecked against measurements", "r²SCAN": 185.33, "HSE06": 185.38, "PBEsol": 185.0}], "agreement": {"margin": 0.1, "all methods": {"on_each_member's_sign": {"agree": 3, "disagree": 0}, "on_each_pair's_order": {"agree": 3, "disagree": 0}}, "HSE06 against r²SCAN": {"on_each_member's_sign": {"agree": 3, "disagree": 0}, "on_each_pair's_order": {"agree": 3, "disagree": 0}, "mean_difference": 0.04, "mean_absolute_difference_as_percent_of_the_mean_size": 0.0, "mean_absolute_difference_in_changes_between_members_as_percent_of_their_mean_size": 3.0}, "PBEsol against r²SCAN": {"on_each_member's_sign": {"agree": 3, "disagree": 0}, "on_each_pair's_order": {"agree": 3, "disagree": 0}, "mean_difference": -0.333, "mean_absolute_difference_as_percent_of_the_mean_size": 0.2, "mean_absolute_difference_in_changes_between_members_as_percent_of_their_mean_size": 1.5}}}, {"quantity": "shift from the substrate's own line, of a surface atom that the species has changed, in eV", "methods_and_checks": ["Plane-wave PAW DFT in VASP 6.6.1, as the difference of total energies with and without a core hole, corrected on a surface for the hole's periodic images. Each functional takes the same structure, which r²SCAN+rVV10 in our DFT code relaxed, mostly from a learned potential's proposal. Each element's binding energies are tied to one measured line, so the functionals' agreement on their size shows little, and it's their changes between members that test them. The runs have a frozen core, and on our test molecules r²SCAN's 2p shifts of Al, Si, P and S were on average 6 to 7% larger than all-electron PySCF's, by up to 0.6 eV, and some metals' were off by as large a share or more. A small shift whose initial- and final-state parts nearly cancel can be off by a larger one. A member with unlike atoms of an element gives the sort that its note names. Unless the quantity names an element, that atom can be of another element from one member to the next, as the one that binds comes first. Outside metals each face has its own zero, its vacuum level, so a change of binding energy between faces includes that of their potentials, and spectra wouldn't show it as it stands. Members can differ in their site and coverage, and their own records have the known errors."], "members": [{"member": "Cl", "note": "2p3/2 of surface Ga bonded to 4 O, and to Cl of the species; its sort is unchecked against measurements", "r²SCAN": 0.37, "HSE06": 0.41, "PBEsol": 0.37}, {"member": "NEtMe", "note": "1s of surface O bonded to Ga, and to Zr of the species; the mean of 1 at -0.04 and 1 at 0.49 in r²SCAN; its own record has a doubt; its sort is unchecked against measurements", "r²SCAN": 0.23, "HSE06": 0.26, "PBEsol": 0.2}, {"member": "NMe₂", "note": "1s of surface O bonded to Ga, and to Zr of the species; its own record has a doubt; its sort is unchecked against measurements", "r²SCAN": -0.22, "HSE06": -0.2, "PBEsol": -0.21}], "agreement": {"margin": 0.1, "all methods": {"on_each_member's_sign": {"agree": 3, "disagree": 0}, "on_each_pair's_order": {"agree": 3, "disagree": 0}}, "HSE06 against r²SCAN": {"on_each_member's_sign": {"agree": 3, "disagree": 0}, "on_each_pair's_order": {"agree": 3, "disagree": 0}, "mean_difference": 0.03, "mean_absolute_difference_as_percent_of_the_mean_size": 11.0, "mean_absolute_difference_in_changes_between_members_as_percent_of_their_mean_size": 3.4}, "PBEsol against r²SCAN": {"on_each_member's_sign": {"agree": 3, "disagree": 0}, "on_each_pair's_order": {"agree": 3, "disagree": 0}, "mean_difference": -0.00667, "mean_absolute_difference_as_percent_of_the_mean_size": 4.9, "mean_absolute_difference_in_changes_between_members_as_percent_of_their_mean_size": 6.8}}}, {"quantity": "N 1s binding energy from the clean face's vacuum level, in eV", "methods_and_checks": ["Plane-wave PAW DFT in VASP 6.6.1, as the difference of total energies with and without a core hole, corrected on a surface for the hole's periodic images. Each functional takes the same structure, which r²SCAN+rVV10 in our DFT code relaxed, mostly from a learned potential's proposal. Each element's binding energies are tied to one measured line, so the functionals' agreement on their size shows little, and it's their changes between members that test them. The runs have a frozen core, and on our test molecules r²SCAN's 2p shifts of Al, Si, P and S were on average 6 to 7% larger than all-electron PySCF's, by up to 0.6 eV, and some metals' were off by as large a share or more. A small shift whose initial- and final-state parts nearly cancel can be off by a larger one. A member with unlike atoms of an element gives the sort that its note names. Unless the quantity names an element, that atom can be of another element from one member to the next, as the one that binds comes first. Outside metals each face has its own zero, its vacuum level, so a change of binding energy between faces includes that of their potentials, and spectra wouldn't show it as it stands. Members can differ in their site and coverage, and their own records have the known errors."], "members": [{"member": "NEtMe", "note": "1s of N in C6H16N2Zr, bonded to 2 C and Zr; its own record has a doubt; its sort is unchecked against measurements", "r²SCAN": 402.2, "HSE06": 402.28, "PBEsol": 402.33}, {"member": "NMe₂", "note": "1s of N in C4H12N2Zr, bonded to 2 C and Zr, and to Ga of the surface; its own record has a doubt; its sort is unchecked against measurements", "r²SCAN": 403.15, "HSE06": 403.27, "PBEsol": 403.27}], "agreement": {"margin": 0.1, "all methods": {"on_each_member's_sign": {"agree": 2, "disagree": 0}, "on_each_pair's_order": {"agree": 1, "disagree": 0}}, "HSE06 against r²SCAN": {"on_each_member's_sign": {"agree": 2, "disagree": 0}, "on_each_pair's_order": {"agree": 1, "disagree": 0}, "mean_difference": 0.1, "mean_absolute_difference_as_percent_of_the_mean_size": 0.0, "mean_absolute_difference_in_changes_between_members_as_percent_of_their_mean_size": 4.2}, "PBEsol against r²SCAN": {"on_each_member's_sign": {"agree": 2, "disagree": 0}, "on_each_pair's_order": {"agree": 1, "disagree": 0}, "mean_difference": 0.125, "mean_absolute_difference_as_percent_of_the_mean_size": 0.0, "mean_absolute_difference_in_changes_between_members_as_percent_of_their_mean_size": 1.1}}}, {"quantity": "C 1s binding energy from the clean face's vacuum level, in eV", "methods_and_checks": ["Plane-wave PAW DFT in VASP 6.6.1, as the difference of total energies with and without a core hole, corrected on a surface for the hole's periodic images. Each functional takes the same structure, which r²SCAN+rVV10 in our DFT code relaxed, mostly from a learned potential's proposal. Each element's binding energies are tied to one measured line, so the functionals' agreement on their size shows little, and it's their changes between members that test them. The runs have a frozen core, and on our test molecules r²SCAN's 2p shifts of Al, Si, P and S were on average 6 to 7% larger than all-electron PySCF's, by up to 0.6 eV, and some metals' were off by as large a share or more. A small shift whose initial- and final-state parts nearly cancel can be off by a larger one. A member with unlike atoms of an element gives the sort that its note names. Unless the quantity names an element, that atom can be of another element from one member to the next, as the one that binds comes first. Outside metals each face has its own zero, its vacuum level, so a change of binding energy between faces includes that of their potentials, and spectra wouldn't show it as it stands. Members can differ in their site and coverage, and their own records have the known errors."], "members": [{"member": "NEtMe", "note": "1s of C in C6H16N2Zr, bonded to 3 H and N; its own record has a doubt; its sort is unchecked against measurements", "r²SCAN": 290.18, "HSE06": 290.26, "PBEsol": 290.08}, {"member": "NMe₂", "note": "1s of C in C4H12N2Zr, bonded to 3 H and N; its own record has a doubt; its sort is unchecked against measurements", "r²SCAN": 290.08, "HSE06": 290.13, "PBEsol": 290.01}], "agreement": {"margin": 0.1, "all methods": {"on_each_member's_sign": {"agree": 2, "disagree": 0}, "on_each_pair's_order": {"agree": 0, "disagree": 0, "too_close_to_tell": 1}}, "HSE06 against r²SCAN": {"on_each_member's_sign": {"agree": 2, "disagree": 0}, "on_each_pair's_order": {"agree": 0, "disagree": 0, "too_close_to_tell": 1}, "mean_difference": 0.065, "mean_absolute_difference_as_percent_of_the_mean_size": 0.0, "mean_absolute_difference_in_changes_between_members_as_percent_of_their_mean_size": 30.0}, "PBEsol against r²SCAN": {"on_each_member's_sign": {"agree": 2, "disagree": 0}, "on_each_pair's_order": {"agree": 0, "disagree": 0, "too_close_to_tell": 1}, "mean_difference": -0.085, "mean_absolute_difference_as_percent_of_the_mean_size": 0.0, "mean_absolute_difference_in_changes_between_members_as_percent_of_their_mean_size": 30.0}}}]}